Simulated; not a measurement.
{"material": "amorphous Ti₅₂Cu₃₀Ir₁₃Co₅", "nominal_atomic_percent": {"Co": 5.0, "Cu": 30.0, "Ir": 13.0, "Ti": 52.0}, "how_its_cells_were_made": "The learned potential PET-OMat-S 1.0 cooled 6 melts of about 100 atoms (starting temperature 1700 to 1900 K) at 13 to 15 K/ps, with its pressure corrected to DFT's, to 45% of their starting temperature, and then to 300 K in a few ps. VASP, in r²SCAN at one k-point, with collinear spin from a ferromagnetic start, then relaxed each glass's atoms and volume at 0 K. So fast a quench leaves more disorder than a real glass has, and the composition may really crystallise or unmix.", "cell": "Number 1 of 6. One cell's values scatter about the glass's.", "atoms_in_the_cell": {"Co": 5, "Cu": 30, "Ir": 13, "Ti": 52}, "structure": {"method": "A learned potential's quench, relaxed in r²SCAN by VASP.", "cubic_cell_side_angstrom": 11.385, "positions_angstrom": {"Co": [[9.46, 9.8, 10.1], [11.31, 10.93, 6.08], [6.6, 7.94, 0.57], [5.24, 9.77, 6.77], [7.0, 4.65, 6.53]], "Cu": [[5.21, 6.47, 2.11], [10.48, 1.65, 7.73], [0.27, 10.13, 11.36], [8.31, 10.3, 2.85], [6.04, 11.13, 9.78], [7.84, 4.44, 11.06], [3.16, 8.21, 1.89], [3.28, 3.54, 8.06], [9.21, 10.8, 7.36], [3.53, 7.78, 6.43], [11.21, 8.03, 10.17], [2.18, 8.65, 10.92], [6.23, 7.06, 9.75], [1.41, 6.1, 10.34], [0.72, 7.46, 3.48], [10.93, 3.9, 4.02], [0.21, 5.38, 2.23], [5.69, 5.33, 0.08], [0.78, 7.43, 1.01], [5.42, 2.71, 7.09], [7.65, 9.19, 6.07], [4.66, 9.69, 0.01], [1.84, 5.57, 7.43], [5.67, 8.2, 4.89], [6.71, 2.05, 9.06], [8.67, 11.35, 5.17], [5.33, 3.06, 10.78], [10.6, 11.11, 3.45], [3.5, 3.11, 1.16], [11.03, 1.91, 2.43]], "Ir": [[8.28, 5.91, 8.56], [8.29, 3.99, 4.28], [2.65, 2.08, 10.24], [11.17, 6.8, 6.03], [2.71, 10.2, 7.3], [6.36, 0.57, 2.17], [3.43, 10.71, 2.09], [4.22, 0.67, 5.76], [7.86, 7.83, 3.5], [9.98, 2.6, 11.24], [0.91, 3.36, 6.28], [3.94, 6.34, 8.66], [4.14, 4.34, 3.49]], "Ti": [[4.1, 1.43, 3.19], [1.79, 3.24, 3.09], [1.73, 0.92, 1.26], [3.3, 4.57, 10.4], [2.68, 5.65, 1.68], [8.66, 7.52, 10.51], [9.77, 6.19, 3.76], [7.51, 1.83, 0.24], [9.09, 3.48, 9.04], [0.17, 1.13, 10.11], [9.87, 4.26, 6.43], [3.61, 7.0, 4.01], [6.13, 3.55, 1.97], [1.7, 0.48, 4.5], [10.14, 8.42, 7.62], [6.46, 5.67, 4.23], [7.87, 6.2, 1.59], [1.65, 1.18, 7.52], [8.66, 0.48, 9.56], [10.34, 5.58, 11.35], [6.24, 10.91, 4.52], [6.07, 2.68, 4.73], [7.51, 9.15, 8.68], [9.88, 9.03, 4.65], [10.69, 1.68, 5.14], [4.1, 7.21, 11.11], [0.12, 10.36, 8.58], [6.01, 7.16, 7.2], [1.1, 9.69, 2.48], [4.62, 0.88, 0.3], [1.17, 8.95, 5.62], [9.32, 3.8, 1.91], [4.49, 5.18, 6.27], [0.7, 3.64, 8.94], [2.5, 10.89, 10.02], [7.41, 10.13, 0.29], [4.54, 9.09, 8.88], [0.93, 3.63, 0.42], [4.28, 0.97, 8.48], [8.47, 6.68, 6.12], [6.02, 4.58, 8.76], [3.24, 2.93, 5.49], [1.81, 8.01, 8.42], [5.64, 9.1, 2.38], [8.07, 2.29, 6.6], [1.61, 5.46, 4.86], [3.6, 9.86, 4.58], [9.75, 8.49, 1.52], [10.77, 6.0, 8.51], [8.36, 1.6, 3.23], [9.78, 0.1, 0.89], [6.63, 0.12, 7.17]]}}, "density": {"method": "The volume that VASP's r²SCAN gave after the learned potential's quench.", "known_error": "Against 31 measured amorphous metals it was 3% high on average, and its root-mean-square error in a change was 9%.", "g_per_cm3": 8.09}}